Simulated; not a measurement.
{"formula": "RbV2Br8", "space_group": "P-1", "property": "relaxed structure and formation energy", "method": {"name": "r²SCAN+U+rVV10 (U = 1 eV on V)", "program": "dft", "known_error": "On oxides and halides with a U in our tests, it missed measured formation enthalpies by 0.03 eV per atom and volumes by 2% on average. Its competing phases and elements may have used any of our builds. Put on one zero, their energies agreed within 0.13 meV per atom in nine of ten, but about one magnetic run in fifty ended in another state."}, "notes": ["The hull is built from a list of measured and predicted phases of these elements, in the same method. Most of those were relaxed by a learned potential and then loosely by DFT, which in a few left the potential's cell as it was.", "The energies of the metals with a U, and of O₂, F₂ and Cl₂, each have a shift that is fitted to measured formation enthalpies.", "The states at the Fermi level are averaged over about 0.1 eV.", "A label such as V1 counts that element's sites, in the structure's order.", "The formation energy is relative to bcc Rb, V's fitted energy and solid Br₂.", "r²SCAN+U+rVV10 can choose the wrong magnetic order, or give one to a crystal that really has none.", "With a U, an order of the d orbitals can distort a crystal far more than it really does."], "caution": "Some of these results are doubtful; see the notes after them.", "values": {"formation_energy_eV_per_atom": -1.039, "energy_above_hull_meV_per_atom": 108, "band_gap_eV": 0.0, "states_at_fermi_level_per_eV_per_atom": 0.46, "unenhanced_sommerfeld_coefficient_mJ_per_K2_per_mol_of_atoms": 1.08, "density_g_per_cm3": 3.53, "volume_Å3_per_atom": 35.35, "magnetic_order": "ferromagnetic", "kind_of_order_is_decided_in_this_method": true, "net_moment_μB_per_formula_unit": 3.0, "dimensions_of_bonding": 3, "is_polar": false, "nearest_neighbours_Å": {"V–Br": 2.3, "Rb–Br": 3.47}, "neighbours": {"Rb": "8 Br at 3.47 to 3.68 Å [2 more Br at 4.39 to 4.40 Å]", "V1": "4 Br (3 at 2.35 and 1 at 2.38 Å) [VBr₄ tetrahedron, angles 105 to 116°]", "V2": "4 Br (1 at 2.30 and 3 at 2.32 Å) [VBr₄ tetrahedron]", "Br1, Br3, Br4, Br5, Br6 and Br8": "1 V at 2.32 to 2.35 Å and 1 Rb at 3.47 to 3.68 Å", "Br2": "1 V at 2.30 Å", "Br7": "1 V at 2.38 Å and 2 Rb at 3.62 and 3.64 Å"}, "lowest_mixture_of_other_formulas": [{"formula": "VBr3", "space_group": "P-1", "share_of_atoms": 0.606, "formation_energy_eV_per_atom": -1.048, "structure_is_by_analogy": true}, {"formula": "Rb3V2Br9", "space_group": "P6_3/mmc", "share_of_atoms": 0.212, "formation_energy_eV_per_atom": -1.499, "structure_is_from": "the Materials Project"}, {"formula": "RbBr3", "space_group": "Pnma", "share_of_atoms": 0.182, "formation_energy_eV_per_atom": -1.063, "structure_is_by_analogy": true}], "energy_above_that_mixture_meV_per_atom": 108}, "structure": {"cell": {"a": 7.384, "b": 10.02, "c": 10.87, "alpha": 77.54, "beta": 86.24, "gamma": 82.27}, "sites": [["Rb", "2i", 0.2484, 0.1993, 0.3045], ["V", "2i", 0.2217, 0.6722, 0.4761], ["V", "2i", 0.2955, 0.8002, 0.9883], ["Br", "2i", 0.0634, 0.2251, 0.6038], ["Br", "2i", 0.0713, 0.6559, 0.0356], ["Br", "2i", 0.1601, 0.5777, 0.6897], ["Br", "2i", 0.2479, 0.9697, 0.1061], ["Br", "2i", 0.2829, 0.9091, 0.7777], ["Br", "2i", 0.3412, 0.5157, 0.3496], ["Br", "2i", 0.412, 0.8497, 0.456], ["Br", "2i", 0.4218, 0.332, 0.9818]], "relaxed_in": "r²SCAN+U+rVV10 (U = 1 eV on V)", "before_relaxation": {"source": "a calculated one from the Alexandria database", "space_group": "C2/m", "cell": {"a": 14.823, "b": 10.079, "c": 7.507, "beta": 106.2}, "sites": [["Rb", "2a", 0, 0, 0], ["V", "4i", 0.2061, 0, 0.6847], ["Br", "4i", 0.2077, 0, 0.3731], ["Br", "4i", 0.359, 0, 0.8764], ["Br", "8j", 0.1259, 0.1877, 0.7457]]}}, "notes_on_the_results": {"notes": ["DFT reaches this structure both by itself and after a learned potential has taken the relaxation's first steps. No distortion of lower symmetry was looked for, except any that an order of spins or orbitals brings, so the crystal may be unstable against one.", "The crystal's relaxation began in space group C2/m with 11 atoms in the primitive cell, and didn't keep that symmetry.", "Another structure of this formula, one from Alexandria in space group C2/m, lies 3 meV per atom above the crystal, which counts as a tie, and its volume is about 2% larger.", "Occupations of the d shells' natural orbitals, out of 1 for each spin, with U = 1 eV on V: V2, majority 0.99, 0.58, 0.34, 0.33, 0.29 and minority 0.25 × 2, 0.23, 0.14, 0.11; V1, majority 0.98, 0.85, 0.30, 0.27 × 2 and minority 0.22, 0.20 × 2, 0.10, 0.09.", "The electrons with a U may settle in several states, and this is the lowest that a search found in this cell. The orbitals with a U have less symmetry than the starting structure, and the atoms were free to follow.", "Its Fermi level lies about 0.2 eV below a gap of about 1.1 eV, with 2 holes between them for every 22 atoms.", "The crystal comes out as a metal with its U, which suits insulators: a U favours moments, and an order of charges or orbitals that would open a gap can be missed."]}, "run_times": {"relaxation_and_ground_state": ["The learned potential PET-OMat, first guess at the structure, which DFT may not use (11 atoms): 12 s on 4 vCPUs (Intel Xeon).", "r²SCAN+U+rVV10 single point, 5 runs (11 atoms): from 9 s (72 k-points, light settings) to 24 s (24 k-points, spin-polarised) on 4 vCPUs (Intel Xeon), summing to 90 s.", "r²SCAN+U+rVV10 single point, 38 runs (spin-polarised): from 5 s (11 atoms, 72 k-points, light settings) to 2.4 min (44 atoms, 32 k-points, light settings) on 16 vCPUs, summing to 16 min.", "r²SCAN+U+rVV10 search for the lowest filling of the orbitals, 3 runs (11 atoms, spin-polarised, light settings): from 1.9 min (8 k-points) to 5.0 min (6 k-points) on 4 vCPUs (Intel Xeon), summing to 12 min.", "r²SCAN+U+rVV10 search for the lowest filling of the orbitals (44 atoms, 4 k-points, spin-polarised, light settings): 66 s on 16 vCPUs (Intel Xeon).", "r²SCAN+U+rVV10 relaxation, 15 runs (spin-polarised): from 9 s (11 atoms, 48 k-points, 2 steps) to 31 min (44 atoms, 72 k-points, 25 steps) on 16 vCPUs, summing to 60 min.", "r²SCAN+U+rVV10 single point with band energies, 2 runs (22 atoms, 140 k-points, spin-polarised): 1.8 min (bands at 189 k-points) and 1.9 min (bands at 31 k-points) on 16 vCPUs (Intel Xeon).", "Together these used 22 vCPU-hours."]}}